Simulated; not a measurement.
{"formula": "LaNbO4", "space_group": "I4_1/a", "property": "point defect", "of": {"defect": "F on O's site"}, "method": {"name": "HSE06 supercell at one k-point, with the atoms held where r²SCAN left them after a search in PBEsol, and corrected for its size", "program": "VASP 6.6.1, with our DFT code for the band gap and the permittivities, and pydefect 0.10.1 for the correction", "known_error": "Twenty donors' levels were 0.13 eV from measured ones on average, but the eight deeper than 0.1 eV were 0.3 off and the worst 1.2."}, "notes": ["Charges from +1 to −1 were calculated, in a supercell of 60 atoms whose images lie 10.3 Å apart. There, at one mean-value k-point, away from Γ, VASP relaxed nine defect structures with PBEsol, and then, with r²SCAN, the best at each charge that the defect held. A relaxation stops, often at its first step in the second functional, once it is predicted to gain under 4 meV more in the first or 8 meV in the second, and that gain is counted. One that runs out of steps may have up to 50 meV left. The size correction (after Kumagai and Oba) uses a static permittivity of 13.6 to 18.4 by axis.", "Only the nearest neighbours are listed, so longer bonds may be left out.", "In such a compound of Nb, HSE06's gap may be too wide as well as too narrow, and the levels' depths err with it.", "The remaining notes are on the crystal's structure and ground state.", "In a wide-gap oxide of Ti, V, Nb, Ta, Mo or W, the gap in r²SCAN is typically 0 to 15% below the measured edge of absorption, by our tests."], "structure": {"origin_choice": 2, "cell": {"a": 5.406, "c": 11.625}, "sites": [["La", "4a", 0, 0.25, 0.125], ["Nb", "4b", 0, 0.25, 0.625], ["O", "16f", 0.1609, 0.0067, 0.7109]], "relaxed_in": "r²SCAN", "starting_structure": "a calculated one from the Materials Project"}, "values": {"host_band_gap_eV": 5.78, "stable_charges": [1, 0], "transition_levels": [{"charges": "+1/0", "above_valence_band_eV": 4.21, "below_conduction_band_eV": 1.56}]}, "ground_state": {"method": "r²SCAN", "program": "our DFT code", "energy_above_hull_meV_per_atom": 0, "magnetic_order": "none"}, "notes_on_the_results": {"notes": ["VASP then ran HSE06 on three of the defect's structures and on the perfect cell, with the atoms held. Those are the states that were stable in r²SCAN or might become so, and the hybrid hasn't tested any other charge. The valence-band top is the perfect cell's highest level, moved by r²SCAN's step from its k-point to the true top, and the gap of 5.8 eV is HSE06's by our DFT code.", "As the Fermi level rises through the gap, the defect's charge goes from +1 to 0. (+1/0) lies 4.21 eV above the valence-band top and 1.56 eV below the conduction-band bottom. No negative state was found to be stable in the gap (though the crossing (0/−1) lies only 0.12 eV inside the conduction band).", "Counting from the valence-band top, the study from r²SCAN's energies, in the same gap, has (+1/0) at 4.28 eV; (0/−1) at 5.62 eV.", "At a charge of +1, it has 1 Nb at 2.06 Å and 2 La at 2.62 to 2.69 Å, where O had 1 Nb at 1.87 Å and 2 La at 2.51 Å. At a charge of 0, with one unpaired electron and 89% of the atoms' spin on one Nb, it has 1 Nb at 2.17 Å and 2 La at 2.54 to 2.58 Å, where O had 1 Nb at 1.87 Å and 2 La at 2.51 Å."]}, "run_times": {"this_property": ["Our DFT code, r²SCAN single point (12 atoms, 75 k-points): 7 s on 4 vCPUs (AMD EPYC).", "Our DFT code, HSE06 single point with band energies (12 atoms, 32 k-points, bands at 4 k-points): 38 s on 16 vCPUs (AMD EPYC).", "Our DFT code, r²SCAN single point with band energies (12 atoms, 128 k-points, bands at 4 k-points): 9 s on 4 vCPUs (AMD EPYC).", "Our DFT code, r²SCAN DFPT Γ-point phonons, permittivity and Born charges with their ground state (12 atoms, 75 k-points, further k-points of its own for the field's response): 29 s on 16 vCPUs (AMD EPYC).", "pydefect, finite-size charge corrections, 10 runs: 2 to 3 s each on 4 vCPUs (AMD EPYC), summing to 26 s.", "Its runs, timed or not, include those on the perfect crystal, and the semilocal search for the defect's structures."]}}